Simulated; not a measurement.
{"formula": "Ni6AuZn5", "space_group": "P2/m", "property": "orbital make-up of the electronic states", "method": {"name": "r²SCAN, with Löwdin's projections of the states", "program": "our DFT code", "known_error": "In our tests on 61 crystals, our DFT code and VASP agreed within 0.05 eV on a centre and 1 point on a share nine times in ten, but another choice of orbitals often changes a share by 10 to 60% of itself, and typically moves a centre by 0.1 eV, or by 0.3 for an early metal's d and 0.7 for a metal's p."}, "notes": ["Our DFT code projects the states on free atoms' orbitals, made orthogonal by Löwdin's method, and our own script averages over energy, so counts and shares are approximate.", "A shell's centre is the mean energy of the middle 80% of its filled states, over all its element's atoms, and its marks are the means around their 10% and 90% points. Its count includes its share of the bonds, so a formally empty shell has one too.", "In our tests against measurement (in arXiv:1505.05245 and arXiv:2007.11150), r²SCAN put the d states of Zn and Cd 1.6 to 3.2 eV too high.", "Energies are from the Fermi level, and states are counted down to −12 eV, or −17 for Zn 3d. A shell may have gaps between its marks, so its centre is a mean and needn't be a level. Weight in a distant band can pull a mark far out, and the centre too.", "Densities of states are of both spins, and are converged to about 5%, except beside narrow peaks and in dips. Those at the Fermi level are averaged over about 0.1 eV, so beside a steep edge they take in its tail.", "The rest of the states lies in shells that aren't named, such as most elements' outer s, or in no orbital, as between the atoms. Most metals' empty p shells aren't projected on, so their neighbours' counts and shares take in part of that weight.", "These states are calculated without spin–orbit coupling, which would split Au 5d."], "structure": {"cell": {"a": 4.234, "b": 5.449, "c": 6.322, "beta": 98.98}, "sites": [["Ni", "2i", 0, 0.264, 0], ["Ni", "4o", 0.3179, 0.2547, 0.6559], ["Au", "1d", 0.5, 0, 0], ["Zn", "1e", 0.5, 0.5, 0], ["Zn", "2m", 0.172, 0, 0.3305], ["Zn", "2n", 0.1754, 0.5, 0.331]], "relaxed_in": "r²SCAN", "starting_structure": "a calculated one from the Alexandria database"}, "values": {"filled_shells": {"Ni 3d": {"electrons_per_atom": 9.1, "centre_eV": -1.58, "lower_mark_eV": -3.3, "upper_mark_eV": -0.7}, "Au 5d": {"electrons_per_atom": 9.7, "centre_eV": -5.26, "lower_mark_eV": -6.8, "upper_mark_eV": -2.4}, "Zn 3d": {"electrons_per_atom": 10.0, "centre_eV": -7.37, "lower_mark_eV": -7.8, "upper_mark_eV": -6.6}}, "states_at_the_fermi_level_per_eV_per_atom": 0.34, "mean_states_per_eV_per_atom_in_ranges_from_the_fermi_level": {"−1.5 to 0 eV": 1.68, "−0.3 to 0 eV": 0.41, "0 to 0.3 eV": 0.31, "0 to 1.5 eV": 0.35}, "shares_at_the_fermi_level_percent": {"Ni 3d": 60, "Au 5d": 4, "Zn 3d": 1, "the rest": 35}, "states_at_the_fermi_level_per_eV_per_atom_of_its_element": {"Ni 3d": 0.4, "Au 5d": 0.15, "Zn 3d": 0.01}}, "ground_state": {"method": "r²SCAN", "program": "our DFT code", "energy_above_hull_meV_per_atom": 24, "magnetic_order": "none"}, "notes_on_the_results": {"notes": ["Within 1.5 eV of the Fermi level the density of states, per eV and atom and averaged over about 0.1 eV, is highest (3.29) at −1.00 eV. It stays above half of that from −2.23 to −0.73 eV, which reaches beyond those 1.5 eV. Within 1.5 eV of the Fermi level it is lowest (0.28) at the upper end of that range."]}, "run_times": {"this_property": ["Our DFT code, r²SCAN single point with density of states (12 atoms, 378 k-points, 2,112-point k-mesh for the density of states): 63 s on 16 vCPUs (AMD EPYC)."]}}